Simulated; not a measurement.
{"formula": "Sc5Rh4Ga", "space_group": "P4/mmm", "property": "relaxed structure and formation energy", "method": {"name": "r²SCAN", "program": "dft", "known_error": "On alloys and other crystals with few anions or none in our tests, it missed measured formation enthalpies by 0.05 eV per atom and volumes by 1.5% on average. Its competing phases and elements may have used any of our builds. Put on one zero, their energies agreed within 0.13 meV per atom in nine of ten, but about one magnetic run in fifty ended in another state."}, "notes": ["A learned potential took the relaxation's first steps, and DFT finished it. No distortion of lower symmetry was looked for, except any that an order of spins or orbitals brings, so the crystal may be unstable against one.", "The hull is built from a list of measured and predicted phases of these elements, in the same method. Most of those were relaxed by a learned potential and then loosely by DFT, which in a few left the potential's cell as it was.", "In our tests the cohesive energies of 22 transition metals missed by 0.4 eV per atom on average, and a compound carries its elements' errors in proportion.", "The states at the Fermi level are averaged over about 0.1 eV.", "A label such as Sc1 counts that element's sites, in the structure's order.", "The formation energy is relative to hcp Sc (ferromagnetic in r²SCAN, unlike the real metal; the moments lower that metal by about 40 meV per Sc atom), fcc Rh and α-Ga.", "Our list of phases has no other structure of this formula, so none was compared."], "structure": {"cell": {"a": 3.227, "c": 16.303}, "sites": [["Sc", "1a", 0, 0, 0], ["Sc", "2g", 0, 0, 0.1963], ["Sc", "2g", 0, 0, 0.392], ["Rh", "2h", 0.5, 0.5, 0.0983], ["Rh", "2h", 0.5, 0.5, 0.2962], ["Ga", "1d", 0.5, 0.5, 0.5]], "relaxed_in": "r²SCAN", "before_relaxation": {"source": "a calculated one from the Open Quantum Materials Database", "space_group": "P4/mmm", "cell": {"a": 3.246, "c": 16.398}, "sites": [["Sc", "1a", 0, 0, 0], ["Sc", "2g", 0, 0, 0.1965], ["Sc", "2g", 0, 0, 0.3921], ["Rh", "2h", 0.5, 0.5, 0.0984], ["Rh", "2h", 0.5, 0.5, 0.2965], ["Ga", "1d", 0.5, 0.5, 0.5]]}}, "values": {"formation_energy_eV_per_atom": -0.988, "energy_above_hull_meV_per_atom": 9, "cohesive_energy_eV_per_atom": 5.46, "band_gap_eV": 0.0, "states_at_fermi_level_per_eV_per_atom": 0.32, "unenhanced_sommerfeld_coefficient_mJ_per_K2_per_mol_of_atoms": 0.76, "density_g_per_cm3": 6.91, "volume_Å3_per_atom": 16.97, "magnetic_order": "none", "dimensions_of_bonding": 3, "is_polar": false, "nearest_neighbours_Å": {"Sc–Rh": 2.77, "Sc–Ga": 2.88}, "neighbours": {"Sc1": "8 Rh at 2.79 Å and 6 Sc (2 at 3.20 and 4 at 3.23 Å)", "Sc2": "8 Rh (4 at 2.79 and 4 at 2.80 Å) and 6 Sc (1 at 3.19, 1 at 3.20 and 4 at 3.23 Å)", "Sc3": "4 Rh at 2.77 Å, 4 Ga at 2.88 Å and 6 Sc (1 at 3.19, 4 at 3.23 and 1 at 3.52 Å)", "Rh1": "8 Sc at 2.79 Å and 6 Rh (1 at 3.20 and 5 at 3.23 Å)", "Rh2": "8 Sc (4 at 2.77 and 4 at 2.80 Å), 5 Rh at 3.23 Å and 1 Ga at 3.32 Å", "Ga": "8 Sc at 2.88 Å, 4 Ga at 3.23 Å and 2 Rh at 3.32 Å"}, "lowest_mixture_of_other_formulas": [{"formula": "ScRh", "space_group": "Pm-3m", "share_of_atoms": 0.8, "formation_energy_eV_per_atom": -1.075, "structure_is_from": "the Materials Project"}, {"formula": "ScGa", "space_group": "Cmcm", "share_of_atoms": 0.2, "formation_energy_eV_per_atom": -0.683, "structure_is_from": "the Materials Project"}], "energy_above_that_mixture_meV_per_atom": 9}, "notes_on_the_results": {"notes": ["The relaxed crystal is itself among the listed phases, one from OQMD.", "No lower state came from starting with parallel spins."]}, "run_times": {"relaxation_and_ground_state": ["The learned potential PET-MAD, first guess at the structure, which DFT may not use (10 atoms): 20 s on 4 vCPUs (AMD EPYC).", "r²SCAN single point, 5 runs (10 atoms): from 12 s (256 k-points, light settings) to 22 s (256 k-points, spin-polarised, light settings) on 4 vCPUs (AMD EPYC), summing to 88 s.", "r²SCAN relaxation (10 atoms, 256 k-points, 5 steps): 10 s on 16 vCPUs (AMD EPYC).", "r²SCAN single point with band energies (10 atoms, 288 k-points, bands at 145 k-points): 11 s on 16 vCPUs (AMD EPYC).", "Together these used 13 vCPU-minutes."]}}